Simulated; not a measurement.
{"step": "CH3NCH* → CH3N* + CH*", "face": "θ-CuAl₂(001)", "about": "Part of a network of reactions for the thermal atomic layer deposition of CuAl2 on itself. The slab was cut from the crystal at rev-vdW-DF2's lattice (a = 6.044, c = 4.870 Å), and is 7.1 Å thick, with its lowest 55% of atoms held and Al outermost. In rev-vdW-DF2 it had the lowest surface energy of 29 endings of 9 low-index faces that aren't polar, each in its smallest cell, at chemical potentials midway between those of the film's equilibria with its two neighbouring solids. In rev-vdW-DF2's tests of this slab with Cl, CO and an adatom, a finer k-mesh than the energies' moved an energy of adsorption by up to 0.07 eV (5.8%), a wider cell (where the site was the same) by 0.02 eV (1.8%), and more held layers by 0.10 eV (8.0%), where the percentages are of those energies' mean size. The film is taken to be this form of the crystal, though it may grow in another, or be amorphous.", "method": "Plane-wave PAW DFT in our DFT code. rev-vdW-DF2 made the structures and vibrations, from starts that learned potentials proposed, and r²SCAN+rVV10, optB88-vdW and RPBE are single points on those structures. optB88-vdW is close kin to rev-vdW-DF2, so their agreement shows little, and RPBE has no dispersion, so it binds large fragments too weakly. A star marks what is adsorbed. Each fragment is alone in its cell on a clean face, where a film that grows is crowded and rough. Energies are electronic, with no zero-point energy unless they say so. The slab is Al64Cu24, with its lowest 48 atoms held, in a cell of 1.46 nm² by 25 Å, with a dipole correction. Its k-mesh is 3×3 for structures and 3×3 for energies, which are extrapolated from a Gaussian smearing of 0.2 eV. Each energy had a search for lower electronic states. rev-vdW-DF2's also tested for a magnet, and the other methods have spin only where it found one. Wavenumbers are with the slab held still, so by the reduced mass the stretch of a bond to one of its atoms is too low, by up to about half where that atom is much the lighter. Reactants and products are each at their lowest found, and apart, from runs that aren't among those timed here. Atoms count as bonded within 1.22 times the sum of their covalent radii plus 0.1 Å, and hollows of different stacking aren't told apart.", "search": "The learned potential PET-MAD began 18 scans and 40 guesses with the bonds half made, and refined the lowest, which it also tried at 24 other places. Another learned potential climbed from 32 copies of the lowest tops. DFT tried 2 of the lowest paths, and a lower one may exist. Moves between sites and conformers are taken to be faster than the step. One calculator jumped between all these structures, which is the likely cause of any warning on its trajectory's energy.", "known_errors": ["Against 15 barriers of small molecules on Ru, Rh, Ir and NiAl, derived from measurements (three are those of functionals that match molecular beams, one of them RPBE), the mean absolute error was 0.41 eV (46% of the mean size) in rev-vdW-DF2, 0.50 (55%) in r²SCAN+rVV10, 0.35 (39%) in optB88-vdW and 0.16 (18%) in RPBE. On average rev-vdW-DF2 put the 7 from the gas 0.56 eV (77%) too low, the 5 splittings on the surface 0.29 eV (31%) too low and the 3 recombinations 0.28 eV (22%) too high. In rev-vdW-DF2, 29 differences between them of over 0.2 eV (0.87 on average) were 58% off, and 86% had the right sign. So rev-vdW-DF2 missed our pass mark (0.2 eV and 25%, with differences under 50% off and 85% right in sign). RPBE met it. Trends between faces are barely tested. No measured case had a halogen, a precursor or a large ligand, or was on Mo or a silicide.", "A random 162 steps were searched again on PET-MAD alone, about three times as hard and from another seed. In rev-vdW-DF2 its top was over 0.1 eV lower (about 14% of a typical barrier) in 24, and that much higher in 11. Only 10 of the lower ones were converged saddles that lead to the products, and those were at most 0.5 eV lower.", "As a test of the program alone, VASP made r²SCAN+rVV10 single points on the same structures for 1099 steps of smaller fragments without spin. Its barriers differed from our DFT code's by a mean 0.004 eV (0.6% of their mean size), and by at most 0.03."], "outcome": "The top is a saddle that was converged on DFT's forces, with a negative curvature along its mode. DFT relaxations from its two sides gave the structures before and after it. Those could stop at 0.05 eV/Å, so either may be a shelf and no true minimum.", "top_above_the_reactants_eV": {"rev-vdW-DF2": 1.1, "r²SCAN+rVV10": 1.19, "optB88-vdW": 1.01, "RPBE": 1.12, "range": "0.18 eV, 16% of their mean size (0.18 eV without RPBE)"}, "reaction_energy_eV": {"rev-vdW-DF2": -1.17, "r²SCAN+rVV10": -1.34, "optB88-vdW": -1.28, "RPBE": -1.19, "range": "0.17 eV, 14% of their mean size (0.17 eV without RPBE)", "signs": "agree"}, "rates": {"about": "By transition-state theory, at kT/h over the highest in free energy of the top and the two sides, with no tunnelling, diffusion or count of equivalent paths. Where two fragments meet, a constant is per site, and is to be multiplied by both coverages. The adsorbate's atoms vibrate harmonically on a rigid slab, with imaginary modes and those under 50 cm⁻¹ raised to that, which understates the entropy of what is loosely bound.", "°C": [200, 300, 400], "forward": {"rev-vdW-DF2_zero_point_change_to_the_top_eV": -0.08, "rev-vdW-DF2_prefactor_over_the_top_at_300_°C_per_s": "7.2e+12", "log10_rate_constant_per_s": {"rev-vdW-DF2": [2.0, 3.9, 5.3], "r²SCAN+rVV10": [1.0, 3.1, 4.6], "optB88-vdW": [2.9, 4.7, 6.0], "RPBE": [1.7, 3.7, 5.1], "range": [1.9, 1.6, 1.4], "range_without_RPBE": [1.9, 1.6, 1.4]}}, "backward": {"rev-vdW-DF2_zero_point_change_to_the_top_eV": -0.04, "rev-vdW-DF2_prefactor_over_the_top_at_300_°C_per_s": "1.2e+13", "log10_rate_constant_per_s": {"rev-vdW-DF2": [-10.7, -6.5, -3.6], "r²SCAN+rVV10": [-13.5, -8.8, -5.5], "optB88-vdW": [-10.9, -6.7, -3.7], "RPBE": [-11.2, -6.9, -3.9], "range": [2.8, 2.3, 1.9], "range_without_RPBE": [2.8, 2.3, 1.9]}}}, "in_rev-vdW-DF2": {"apart": {"CH3NCH*": "C to 2 Al; N to 1 Al", "CH3N*": "N to 3 Al", "CH*": "C to 3 Al"}, "along_the_path": {"before": {"eV_against_the_top_on_the_structures_mesh": -0.94, "parting_C1–N3_Å": 1.51, "bonded": "C to 2 Al; N to 2 Al"}, "top": {"eV_against_the_top_on_the_structures_mesh": 0.0, "parting_C1–N3_Å": 2.13, "bonded": "C to 3 Al; N to 2 Al"}, "after": {"eV_against_the_top_on_the_structures_mesh": -1.26, "parting_C1–N3_Å": 3.13, "bonded": "C to 3 Al; N to 2 Al and 1 Cu"}}, "at_the_top": {"bonds_to_the_slab_Å": {"C1–Al(s)": [1.96, 2.09, 2.18], "N3–Al(s)": [1.88, 1.94]}, "own_bonds_Å": {"C1–H2": 1.1, "N3–C4": 1.46, "C4–H5": 1.1, "C4–H6": 1.11, "C4–H7": 1.1}, "bader_charge_e": -2.7, "bader_charges_e": {"C1": -1.57, "H2": 0.04, "N3": -1.52, "C4": 0.34, "H5": 0.0, "H6": 0.01, "H7": 0.0}, "work_function_eV": {"clean": 4.06, "with_it": 3.86}, "largest_move_of_a_slab_atom_Å": 0.61, "wavenumbers_cm-1": "403i 99 158 169 233 332 414 447 525 692 817 1017 1084 1108 1379 1419 1442 2874 2928 2959 3006", "structure_Å": "C1 0.00 0.00 1.31; H2 0.09 -0.01 2.41; N3 -2.07 -0.50 1.46; C4 -2.51 -0.32 2.84; H5 -2.17 -1.14 3.49; H6 -3.62 -0.31 2.88; H7 -2.16 0.63 3.26; Al(s) 0.64 -1.49 0.22; Al(s) 1.05 1.51 0.32; Al(s) -1.68 0.80 0.17; Al(s) -2.58 -1.99 0.33"}}, "run_times": ["a search for a fragment's poses with the learned potential PET-MAD (95 atoms): 301 s on 16 vCPUs (AMD EPYC).", "a search for a step's saddles with the learned potential PET-MAD (95 atoms): 646 s on 16 vCPUs (AMD EPYC).", "rev-vdW-DF2 search for a saddle and its ends in our DFT code, with the learned potential PET-MAD choosing the steps (95 atoms): 777 s on 16 vCPUs (AMD EPYC).", "rev-vdW-DF2 relaxation of a slab in our DFT code (88 atoms): 45 s on 16 vCPUs (AMD EPYC).", "rev-vdW-DF2 single point on a slab in our DFT code, with a search for lower electronic states, 3 runs (88 to 95 atoms): 29 to 258 s each on 16 vCPUs (AMD EPYC).", "r²SCAN+rVV10 single point on a slab in our DFT code, with a search for lower electronic states, 2 runs (88 to 95 atoms): 112 to 152 s each on 16 vCPUs (AMD EPYC).", "optB88-vdW single point on a slab in our DFT code, with a search for lower electronic states, 2 runs (88 to 95 atoms): 32 to 46 s each on 16 vCPUs (AMD EPYC).", "RPBE single point on a slab in our DFT code, with a search for lower electronic states, 2 runs (88 to 95 atoms): 32 to 34 s each on 16 vCPUs (AMD EPYC).", "searches for saddles and their ends with a learned potential, and not DFT (95 atoms): 14 s on one shared H100.", "rev-vdW-DF2 force constants of an adsorbate by finite differences in our DFT code, 2 runs (95 atoms): 407 to 508 s each on 16 vCPUs (AMD EPYC)."]}